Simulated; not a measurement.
{"formula": "InN", "crystal": "InN", "space_group": "P6_3mc", "property": "how much a point defect lowers the lattice thermal conductivity", "of": {"defect": "V on In's site", "site": "2b (0.3333, 0.6667, -0.0022)", "charge": 2, "unpaired_electrons": 0, "guest's_distance_from_that_site_in_r²SCAN_Å": 0.01, "masses_amu": {"V": 50.9, "In": 114.8}, "1e20_per_cm3_as_percent_of_the_atoms": 0.16}, "series": ["Defects on In's site in InN, at a charge of +2, as scatterers of heat", "V on In's site in InN, at each charge, as a scatterer of heat", "V on In's site in different crystals, at a charge of +2, as a scatterer of heat"], "method": {"programs": "VASP 6.6.1 for the forces, phono3py 4.13 for three-phonon scattering and the Boltzmann equation, FourPhonon 1.3 for four-phonon scattering, and our own scripts for the sum over the three lowest branches, isotope scattering (by Tamura's formula), relaxations, force constants and T-matrix", "steps": ["The defect's spin and starting structure were taken from a separate search of ours in VASP, among several structures. By that search's energies in r²SCAN, set against HSE06's band edges, this is its stable charge for Fermi levels from 0 to 0.66 eV above the valence-band top, in a gap of 0.68 eV.", "It was relaxed in r²SCAN in supercells of 72 and 192 sites, and from r²SCAN's structure in HSE06 and in PBEsol in 72, each at that method's own lattice constants, in a uniform background charge. Since one k-point can distort a defect in the small supercell, r²SCAN relaxed it there with 3 symmetric ones, and the force that one alone then leaves was taken out of the other two methods' relaxations. Its distances and stretching constants are given for the large supercell in r²SCAN, and for the small one in the other two.", "In each of those, force constants were calculated for the guest and its first neighbours, and for any far-moved or spin-bearing atoms and their neighbours, by moves of ±0.02 Å, with symmetry used for equivalent atoms. In r²SCAN's small supercell that was done for the nearest 18 atoms, out to about the second neighbours, and every method takes the outer ones' part from there. HSE06 and PBEsol take the change from the small supercell to the large one from r²SCAN. Further out, to about 10 Å, the change in the force constants comes from the defect's strain and the pure crystal's third-order constants.", "Each phonon's rate of scattering is the T-matrix's, which holds to all orders for one defect in an endless crystal (after Mingo and others, 2010). It's averaged over the defect's orientations, multiplied by the concentration, and added to the phonon's other rates. A rate that is given for a frequency is a weighted mean over the phonons within about 12% of it, each scaled to it as the fourth power (or within about 20% and as the square, for the pure crystal's). So near a sharp resonance it can be far from the rate at that very frequency. Mass and bonds interfere, so their separate parts don't add up to the whole. A resonance here is a frequency at which one scattering channel's phase shift rises through an odd multiple of π/2, where that channel scatters as strongly as it can. It may be sharp or very broad, and is counted only if the shift goes on by at least 0.1π before it falls back. The shifts are found with the crystal's spectrum smoothed over about 0.2% of its highest frequency, so a resonance that needs a sharper feature of that spectrum, such as a flat band's edge, isn't counted. In 200 tests on coarser grids of frequencies and wavevectors, 96% gave the same result within 3%. In the others the lowest resonance moved by up to 60%, or was found on only one grid.", "The pure crystal was relaxed in each method, at 0 K and with no thermal expansion. HSE06's was relaxed in r²SCAN with the hybrid's change in the forces and stress added, as found in a supercell of 72 atoms.", "Its harmonic force constants come from moving each atom by ±0.02 Å, in r²SCAN in a supercell of 192 atoms. HSE06's and PBEsol's are those, plus the method's own difference from r²SCAN in 72 atoms. Each supercell has one k-point, away from Γ, and a cutoff of 420 eV. The dipoles' long-range part has VASP's Born charges in PBEsol, and the electronic permittivity in HSE06 from our DFT code. It's multiplied by 1.08 in HSE06 and 0.89 in PBEsol, as fitted to their distant force constants.", "Its third- and fourth-order constants were fitted to the forces in small, randomly shaken supercells, in r²SCAN and in PBEsol. HSE06 has no fit of its own. It takes r²SCAN's, with the third order multiplied by 1.02, the ratio of the two methods' cubic forces in one shaken supercell.", "The conductivity is the lattice's alone, with three-phonon, four-phonon and natural isotope scattering, and is a mean over directions unless one is named. Relaxation times were summed over a mesh of 10,625 wavevectors, except in the three lowest branches, which our own script summed over 6,000 distinct ones that crowd towards Γ. There the three- and four-phonon rates are interpolated, with the three-phonon ones near Γ calculated on meshes two and four times as fine. For longer waves than were calculated, both are taken to fall as the square of the frequency. What the full solution of the Boltzmann equation adds to the relaxation times' result was taken from a mesh of 2,025 wavevectors, and the tunnelling between branches was added."], "known_error": "This method missed our pass mark against measurements at 300 K. For 11 impurities that give few free carriers, r²SCAN's added thermal resistivity is typically off by a factor of 1.6, either way, where the mark was 1.5. The worst three are off by 2.5 to 3, and the conductivity itself typically by 22%. Of 21 pairs of their samples that differ clearly, 15 are in the right order. A twelfth impurity gave no result. It's much worse for dopants that give free carriers. For five in Si, 3C-SiC and GaN, the measured added resistivity is typically four times r²SCAN's, and can be far more, probably because the carriers' own scattering is left out. So these values aren't those of a crystal with that many free carriers. The change in the force constants is cut off beyond the nearest atoms, in every method alike. Against r²SCAN's own forces for a frozen sound wave, on ten dopants, that put the bonds' part of the scattering off by about 10% in the middle of the acoustic band, and by a typical factor of 1.5 (2.7 at worst) at the lowest frequencies tested, either way. Against published calculations of 12 defects, r²SCAN's added resistivity is within 40% for nine. For three shallow dopants it's about two to four times smaller than theirs, which we haven't explained."}, "results": {"r²SCAN": {"mean_conductivity_at_300_K_without_free_carriers_W_per_m_K": {"pure": 114, "1e17 per cm³": 113, "1e18 per cm³": 111, "1e19 per cm³": 94.2, "1e20 per cm³": 54.9, "1e21 per cm³": 21.0}, "defects_per_cm3_that_lower_it_by": {"a tenth": 4.7e+18, "half": 9e+19}, "with_1e20_defects_per_cm3": {"fall_at_300_K_percent": 52, "added_thermal_resistivity_at_300_K_m_K_per_kW": 9.4, "conductivity_at_300_K_with_part_of_the_scattering_W_per_m_K": {"the change of mass alone": 74.8, "the change of the bonds alone": 60.4}, "other_conductivities_W_per_m_K": {"across c, at 300 K": {"pure": 111, "with_defects": 53.8}, "along c, at 300 K": {"pure": 120, "with_defects": 57.2}, "at 200 K": {"pure": 196, "with_defects": 78.5}, "at 400 K": {"pure": 78.2, "with_defects": 42.7}, "at 600 K": {"pure": 46.4, "with_defects": 29.8}, "with boundaries that limit free paths to 20 nm, at 300 K": {"pure": 12.7, "with_defects": 9.13}, "with boundaries that limit free paths to 100 nm, at 300 K": {"pure": 35.3, "with_defects": 19.0}, "with boundaries that limit free paths to 1000 nm, at 300 K": {"pure": 80.0, "with_defects": 35.7}}, "below_which_half_of_the_heat_is_carried_by_relaxation_times_at_300_K": {"frequency_THz": {"pure": 2.7}, "free_path_nm": {"pure": 260}}, "mean_scattering_rates_of_phonons_at_300_K_per_ns": {"0.5 THz": {"by_the_defects": 0.015, "by_their_mass_alone": 0.0061, "by_their_bonds_alone": 0.0089, "in_the_pure_crystal": 1.4}, "1 THz": {"by_the_defects": 0.26, "by_their_mass_alone": 0.095, "by_their_bonds_alone": 0.18, "in_the_pure_crystal": 3.0}, "1.5 THz": {"by_the_defects": 1.6, "by_their_mass_alone": 0.46, "by_their_bonds_alone": 1.2, "in_the_pure_crystal": 5.3}, "2 THz": {"by_the_defects": 6.4, "by_their_mass_alone": 1.5, "by_their_bonds_alone": 5.6, "in_the_pure_crystal": 11}, "3 THz": {"by_the_defects": 47, "by_their_mass_alone": 14, "by_their_bonds_alone": 43, "in_the_pure_crystal": 38}, "4 THz": {"by_the_defects": 77, "by_their_mass_alone": 36, "by_their_bonds_alone": 65, "in_the_pure_crystal": 25}}}, "lowest_resonance": "none up to 5.7 THz, below which over 90% of the pure crystal's heat is carried", "the_guest's_neighbours": [{"to": "1 N", "distance_Å": 1.85, "stretching_constant_eV_per_Å2": 11.8}, {"to": "3 N", "distance_Å": 1.86, "stretching_constant_eV_per_Å2": 11.1}], "In's_neighbours_in_the_pure_crystal": [{"to": "3 N", "distance_Å": 2.16, "stretching_constant_eV_per_Å2": 7.0}, {"to": "1 N", "distance_Å": 2.17, "stretching_constant_eV_per_Å2": 6.5}], "principal_stiffnesses_against_moving_that_atom_alone_eV_per_Å2": {"V": [28.8, 29.3, 29.3], "In in the pure crystal": [13.9, 14.7, 14.7]}}, "HSE06": {"mean_conductivity_at_300_K_without_free_carriers_W_per_m_K": {"pure": 128, "1e17 per cm³": 127, "1e18 per cm³": 124, "1e19 per cm³": 104, "1e20 per cm³": 60.1, "1e21 per cm³": 23.4}, "defects_per_cm3_that_lower_it_by": {"a tenth": 4.1e+18, "half": 8.3e+19}, "with_1e20_defects_per_cm3": {"fall_at_300_K_percent": 53, "added_thermal_resistivity_at_300_K_m_K_per_kW": 8.8, "conductivity_at_300_K_with_part_of_the_scattering_W_per_m_K": {"the change of mass alone": 82.2, "the change of the bonds alone": 65.4}, "other_conductivities_W_per_m_K": {"across c, at 300 K": {"pure": 126, "with_defects": 59.2}, "along c, at 300 K": {"pure": 132, "with_defects": 61.7}, "at 200 K": {"pure": 221, "with_defects": 86.5}, "at 400 K": {"pure": 87.6, "with_defects": 46.7}, "at 600 K": {"pure": 52.0, "with_defects": 32.7}, "with boundaries that limit free paths to 20 nm, at 300 K": {"pure": 13.3, "with_defects": 9.44}, "with boundaries that limit free paths to 100 nm, at 300 K": {"pure": 37.6, "with_defects": 19.6}, "with boundaries that limit free paths to 1000 nm, at 300 K": {"pure": 87.7, "with_defects": 37.5}}, "below_which_half_of_the_heat_is_carried_by_relaxation_times_at_300_K": {"frequency_THz": {"pure": 2.8}, "free_path_nm": {"pure": 280}}, "mean_scattering_rates_of_phonons_at_300_K_per_ns": {"0.5 THz": {"by_the_defects": 0.014, "by_their_mass_alone": 0.0055, "by_their_bonds_alone": 0.0086, "in_the_pure_crystal": 1.1}, "1 THz": {"by_the_defects": 0.23, "by_their_mass_alone": 0.084, "by_their_bonds_alone": 0.17, "in_the_pure_crystal": 2.6}, "1.5 THz": {"by_the_defects": 1.4, "by_their_mass_alone": 0.41, "by_their_bonds_alone": 1.1, "in_the_pure_crystal": 4.8}, "2 THz": {"by_the_defects": 5.4, "by_their_mass_alone": 1.3, "by_their_bonds_alone": 4.8, "in_the_pure_crystal": 9.6}, "3 THz": {"by_the_defects": 45, "by_their_mass_alone": 12, "by_their_bonds_alone": 42, "in_the_pure_crystal": 38}, "4 THz": {"by_the_defects": 76, "by_their_mass_alone": 33, "by_their_bonds_alone": 66, "in_the_pure_crystal": 25}}}, "lowest_resonance": "none up to 5.9 THz, below which over 90% of the pure crystal's heat is carried", "the_guest's_neighbours": [{"to": "1 N", "distance_Å": 1.83, "stretching_constant_eV_per_Å2": 12.0}, {"to": "3 N", "distance_Å": 1.86, "stretching_constant_eV_per_Å2": 10.2}], "In's_neighbours_in_the_pure_crystal": [{"to": "4 N", "distance_Å": 2.16, "stretching_constant_eV_per_Å2": 6.9}], "principal_stiffnesses_against_moving_that_atom_alone_eV_per_Å2": {"V": [29.9, 30.0, 30.0], "In in the pure crystal": [14.2, 15.1, 15.1]}}, "PBEsol": {"mean_conductivity_at_300_K_without_free_carriers_W_per_m_K": {"pure": 109, "1e17 per cm³": 108, "1e18 per cm³": 106, "1e19 per cm³": 90.3, "1e20 per cm³": 52.5, "1e21 per cm³": 19.9}, "defects_per_cm3_that_lower_it_by": {"a tenth": 4.8e+18, "half": 9.1e+19}, "with_1e20_defects_per_cm3": {"fall_at_300_K_percent": 52, "added_thermal_resistivity_at_300_K_m_K_per_kW": 9.8, "conductivity_at_300_K_with_part_of_the_scattering_W_per_m_K": {"the change of mass alone": 72.4, "the change of the bonds alone": 57.8}, "other_conductivities_W_per_m_K": {"across c, at 300 K": {"pure": 106, "with_defects": 51.5}, "along c, at 300 K": {"pure": 115, "with_defects": 54.7}, "at 200 K": {"pure": 188, "with_defects": 75.2}, "at 400 K": {"pure": 74.4, "with_defects": 40.8}, "at 600 K": {"pure": 43.9, "with_defects": 28.4}, "with boundaries that limit free paths to 20 nm, at 300 K": {"pure": 12.3, "with_defects": 8.83}, "with boundaries that limit free paths to 100 nm, at 300 K": {"pure": 33.9, "with_defects": 18.3}, "with boundaries that limit free paths to 1000 nm, at 300 K": {"pure": 76.4, "with_defects": 34.3}}, "below_which_half_of_the_heat_is_carried_by_relaxation_times_at_300_K": {"frequency_THz": {"pure": 2.6}, "free_path_nm": {"pure": 280}}, "mean_scattering_rates_of_phonons_at_300_K_per_ns": {"0.5 THz": {"by_the_defects": 0.017, "by_their_mass_alone": 0.0065, "by_their_bonds_alone": 0.011, "in_the_pure_crystal": 1.4}, "1 THz": {"by_the_defects": 0.3, "by_their_mass_alone": 0.1, "by_their_bonds_alone": 0.21, "in_the_pure_crystal": 3.1}, "1.5 THz": {"by_the_defects": 1.9, "by_their_mass_alone": 0.5, "by_their_bonds_alone": 1.5, "in_the_pure_crystal": 5.5}, "2 THz": {"by_the_defects": 7.8, "by_their_mass_alone": 1.6, "by_their_bonds_alone": 7.0, "in_the_pure_crystal": 11}, "3 THz": {"by_the_defects": 48, "by_their_mass_alone": 15, "by_their_bonds_alone": 44, "in_the_pure_crystal": 37}, "4 THz": {"by_the_defects": 77, "by_their_mass_alone": 38, "by_their_bonds_alone": 63, "in_the_pure_crystal": 23}}}, "lowest_resonance": "none up to 5.5 THz, below which over 90% of the pure crystal's heat is carried", "the_guest's_neighbours": [{"to": "1 N", "distance_Å": 1.84, "stretching_constant_eV_per_Å2": 12.2}, {"to": "3 N", "distance_Å": 1.87, "stretching_constant_eV_per_Å2": 10.6}], "In's_neighbours_in_the_pure_crystal": [{"to": "4 N", "distance_Å": 2.16, "stretching_constant_eV_per_Å2": 6.8}], "principal_stiffnesses_against_moving_that_atom_alone_eV_per_Å2": {"V": [28.3, 28.5, 28.5], "In in the pure crystal": [13.5, 14.2, 14.2]}}}, "agreement": "At 300 K, 1e20 of these defects per cm³ lower the mean conductivity by 52% in r²SCAN, 53% in HSE06 and 52% in PBEsol. So the methods agree closely on the added resistivity, whose largest value is 1.11 times the smallest. Beside that of the In that it replaces, the guest's mean stiffness is 102% higher in r²SCAN, 102% higher in HSE06 and 103% higher in PBEsol. In every method the change of the bonds alone scatters more than that of mass. None of them has a resonance in the range that was searched.", "structure": {"host": {"cell_in_Å": {"r²SCAN": {"a": 3.552, "c": 5.729}, "HSE06": {"a": 3.541, "c": 5.712}, "PBEsol": {"a": 3.538, "c": 5.716}}, "sites_in_r²SCAN": [["In", "2b", 0.3333, 0.6667, -0.0022], ["N", "2b", 0.3333, 0.6667, 0.3772]], "starting_structure": "a measured one from the Crystallography Open Database"}, "the_guest's_place_in_r²SCAN_as_fractions_of_the_cell": [0.333, 0.667, 0.0], "nearby_atoms_in_r²SCAN_in_Å_from_the_guest_with_x_along_a_and_y_in_the_plane_of_a_and_b": [["V", 0.0, 0.0, 0.0], ["N", 0.0, 0.0, 1.85], ["N", 1.53, -0.88, -0.6], ["N", 0.0, 1.76, -0.61], ["N", -1.53, -0.88, -0.6], ["In", 1.79, -1.03, 2.82], ["In", 0.0, 2.06, 2.82], ["In", -1.79, -1.03, 2.82], ["In", 1.75, -1.01, -2.88], ["In", 0.0, 2.02, -2.88], ["In", -1.75, -1.01, -2.88], ["In", -1.79, 3.05, -0.01], ["In", 1.75, -3.08, -0.01], ["In", 3.54, 0.03, -0.01], ["In", 1.79, 3.05, -0.01], ["In", -3.54, 0.03, -0.01], ["In", -1.75, -3.08, -0.01], ["N", 0.0, 0.0, -3.59]]}, "notes": {"on all the methods": ["These values are for this defect alone, spread at random, with no clusters or precipitates. The higher concentrations may be far more than the crystal can dissolve.", "A charged defect comes with free carriers or with other defects that balance its charge, and their own scattering is left out, as is any heat that carriers conduct. For a shallow dopant, the free carriers can scatter more than the dopant does.", "The charge's pull on the ions is included only within the supercell. In 16 tests in r²SCAN, carrying it on to 11 Å by Coulomb's law typically raised the added resistivity by about 10% (from −4 to +21%), so it's probably a little low here, unless other charges screen that pull. The rates at the lowest frequencies typically rose by half, and at most nearly threefold, while some others fell. In 56 more tests it moved the lowest resonance by over 10% in about a tenth, and at most by a factor of two.", "Spin–orbit coupling is left out.", "In r²SCAN, the added resistivity at 1e20 per cm³ changes by 2% without the finest mesh of wavevectors, by relaxation times, and by 16% if the second neighbours' own force constants come from the strain alone. So the change in the bonds reaches far, and some of it probably lies beyond the atoms that were moved.", "In the small supercell, one k-point leaves a force of up to 0.15 eV/Å in r²SCAN on the structure that was relaxed with several. So the defect feels its periodic images strongly there, and the other methods' differences from r²SCAN are less sure.", "The pure crystal's band gap closes, or nearly so, at Γ in PBEsol. The supercells' k-points avoid Γ, and have a gap.", "The pure crystal's own force constants and scattering rates were calculated once beforehand, in 780 core-hours, which the runs below leave out.", "VASP prints its BRMIX warning once in a charged cell's first, rough run, since that starts from neutral atoms' density. That one is harmless."]}, "run_times": ["r²SCAN relaxation in VASP, 2 runs (72 to 192 atoms): 1,420 to 4,085 s each on 32 vCPUs (AMD EPYC).", "r²SCAN relaxation in VASP (72 atoms): 205 s on 16 vCPUs (Intel Xeon).", "r²SCAN force constants in VASP, 3 runs (72 atoms): 537 to 2,282 s each on 16 vCPUs (AMD EPYC, Intel Xeon).", "the change in the force constants, and the supercell's stability, 4 runs: 1 to 3 s each on 4 vCPUs (AMD EPYC, Intel Xeon).", "r²SCAN force constants in VASP, 3 runs (192 atoms): 4,675 to 7,925 s each on 32 vCPUs (AMD EPYC, Intel Xeon).", "the T-matrix, and the Boltzmann equation in phono3py, 3 runs: 150 to 222 s each on 16 vCPUs (AMD EPYC, Intel Xeon).", "the scattering's phase shifts, for any resonances, 3 runs: 58 to 78 s each on 16 vCPUs (AMD EPYC).", "HSE06 relaxation in VASP (72 atoms): 1,162 s on 32 vCPUs (Intel Xeon).", "HSE06 force constants in VASP, 3 runs (72 atoms): 1,875 to 2,369 s each on 32 vCPUs (Intel Xeon).", "PBEsol relaxation in VASP (72 atoms): 351 s on 16 vCPUs (AMD EPYC).", "PBEsol force constants in VASP (72 atoms): 1,495 s on 16 vCPUs (AMD EPYC)."]}